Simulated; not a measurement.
{"formula": "C20H20N2O8", "space_group": "P-1", "property": "spin–orbit splittings at the band edges", "method": {"name": "r²SCAN with spin–orbit coupling", "program": "dft", "known_error": "In our tests on 11 semiconductors with no atom heavier than tellurium, r²SCAN's split-off energies were typically 5% under the measured ones (in Carrier and Wei, arXiv:cond-mat/0403409), while its gaps are usually too narrow, and its spin splittings have had only one test against measurement (Sakano et al., arXiv:1205.3005)."}, "notes": ["The bands, and so the gap, were made self-consistent with spin–orbit coupling, with no atom moved.", "The crystal has an inversion, which with time reversal keeps every level twofold, so no band's spins are split.", "Coordinates of k are in the reciprocal axes of the conventional cell.", "The remaining notes are on the crystal's structure and ground state.", "In a crystal of molecules, the gap in r²SCAN+rVV10 was typically 35 to 45% narrower than by G₀W₀ in our tests."], "structure": {"cell": {"a": 5.791, "b": 8.864, "c": 9.453, "alpha": 82.89, "beta": 73.85, "gamma": 78.42}, "sites": [["C", "2i", -0.0133, 0.0699, 0.4437], ["C", "2i", 0.0509, 0.3599, 0.1631], ["C", "2i", 0.1805, 0.1344, 0.891], ["C", "2i", 0.2321, 0.8136, 0.4939], ["C", "2i", 0.2443, 0.7358, 0.3714], ["C", "2i", 0.2879, 0.268, 0.0857], ["C", "2i", 0.3392, 0.1758, 0.9747], ["C", "2i", 0.3655, 0.3216, 0.5081], ["C", "2i", 0.4319, 0.7828, 0.5547], ["C", "2i", 0.451, 0.6321, 0.3134], ["H", "2i", -0.03, 0.0323, 0.3418], ["H", "2i", 0.0999, 0.7364, -0.0128], ["H", "2i", 0.0964, 0.7577, 0.3183], ["H", "2i", 0.1516, 0.1211, 0.4176], ["H", "2i", 0.1945, 0.4711, 0.6733], ["H", "2i", 0.2076, 0.3538, 0.4637], ["H", "2i", 0.4268, 0.8407, 0.6502], ["H", "2i", 0.4395, 0.2808, 0.1273], ["H", "2i", 0.4716, 0.8778, 0.066], ["H", "2i", 0.4722, 0.5663, 0.2203], ["O", "2i", 0.055, 0.8114, 0.0728], ["O", "2i", 0.0591, 0.4325, 0.268], ["O", "2i", 0.1433, 0.6366, 0.8749], ["O", "2i", 0.2741, 0.0521, 0.7877], ["N", "2i", 0.3596, 0.3931, 0.6262]], "relaxed_in": "r²SCAN+rVV10", "starting_structure": "a measured one from the Crystallography Open Database"}, "values": {"r²SCAN_gap_without_the_coupling_eV": 3.34, "r²SCAN_gap_with_the_coupling_eV": 3.34, "valence_top_at": "zone-boundary point k = (0, 0.5, 0.5)", "conduction_bottom_at": "zone-boundary point k = (0.5, 0, 0)", "valence_spin_splitting_meV": 0, "valence_spin_splitting_coefficient_α_eV_Å": 0, "conduction_spin_splitting_meV": 0, "conduction_spin_splitting_coefficient_α_eV_Å": 0}, "ground_state": {"method": "r²SCAN+rVV10", "program": "dft", "energy_above_hull_meV_per_atom": 203, "magnetic_order": "none"}, "notes_on_the_results": {"notes": ["Without the coupling, neither edge is a threefold level that lies clear of the other bands, so no split-off energy is given.", "The remaining notes are on the crystal's structure and ground state.", "Its volume ends 7% smaller and its cell's b ends 6% shorter than in the measured structure from which it began. The calculation leaves out thermal and zero-point expansion."]}, "run_times": {"this_property": ["r²SCAN single point, 2 runs (50 atoms): 6 s (24 k-points) and 9 s (100 k-points) on 16 vCPUs (AMD EPYC).", "r²SCAN single point with band energies, 3 runs (50 atoms, 24 k-points): from 13 s (bands at 30 k-points) to 22 s (bands at 114 k-points) on 16 vCPUs (AMD EPYC), summing to 48 s.", "r²SCAN+SOC single point with band energies (50 atoms, 24 k-points, with a search for the band edges over many further k-points): 16 s on 16 vCPUs (AMD EPYC).", "Together these used 21 vCPU-minutes."]}}